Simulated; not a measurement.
{"formula": "Pd4Au4Zn", "space_group": "I4/mmm", "property": "Mössbauer parameters", "of": {"nucleus": "197Au"}, "method": {"name": "r²SCAN", "program": "dft", "known_error": "Those of linear gold(I) were 11 to 38% too small, and those of square-planar gold(III) up to 1.9 mm/s off, most of all where the measured one is near zero."}, "notes": ["Spin–orbit coupling is left out, which can move the gradients at and beside Au. In our tests it moved some heavy elements' by next to nothing, and Bi's in Bi₂Se₃ by over half."], "values": {"sites": {"Au": {"isomer_shift_mm_per_s": null, "quadrupole_splitting_mm_per_s": -0.81, "Vzz_1e21_V_per_m2": -7.49, "asymmetry": 0.37, "Vzz_axis": "at right angles to c"}}}, "structure": {"cell": {"a": 8.358, "c": 4.092}, "sites": [["Pd", "8i", 0.331, 0, 0], ["Au", "8h", 0.3341, 0.3341, 0], ["Zn", "2a", 0, 0, 0]], "relaxed_in": "r²SCAN", "starting_structure": "a calculated one from the Alexandria database"}, "ground_state": {"method": "r²SCAN", "program": "dft", "energy_above_hull_meV_per_atom": 48, "magnetic_order": "none"}, "notes_on_the_results": {"notes": ["The parameters are for atoms at rest. Velocities are for the γ ray of 77.3 keV. The splitting has the sign of eQVzz, for the ground level's tabulated quadrupole moment Q of +547 mb (Stone, IAEA, INDC(NDS)-0833, 2021).", "At Au the isomer shift comes out as +0.70 mm/s.", "By Löwdin's projections in the DFT code, Au's d orbitals hold 9.74 electrons, and dxy + dx²−y² − (dxz + dyz)/2 − dz² is +0.01, with z along the axis of Vzz. These counts move charge from anions to cations, so they compare only between sites with like neighbours, and to about 0.03 electron. A positive imbalance makes Vzz more positive, but uneven p orbitals, which aren't counted, often outweigh it.", "The isomer shift is against a source in Pt, from the density at the nucleus by a straight line that is fitted to the measured shifts of 12 sites. It misses those by nearly a fifth of their range, so the shift isn't given as a value."]}, "run_times": {"this_property": ["r²SCAN single point with electric field gradients (9 atoms, 2,880 k-points): 60 s on 4 vCPUs (Intel Xeon).", "r²SCAN single point with electric field gradients on a coarser k-mesh as a check (9 atoms, 1,296 k-points): 30 s on 4 vCPUs (Intel Xeon).", "r²SCAN single point (9 atoms, 648 k-points): 27 s on 4 vCPUs (AMD EPYC).", "Together these used 7.8 vCPU-minutes."]}}